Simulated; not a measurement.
{"formula": "CaAg(SO4)2", "space_group": "P-1", "property": "altermagnetism and spin splitting", "method": {"name": "r²SCAN", "program": "dft", "known_error": "Its classing of a given order agreed with a second analysis for all 137 antiferromagnets in our tests, so it is as sure as the calculated order and structure."}, "notes": ["These values belong to the calculated collinear order, which may well not be the real one, and another order would have others.", "The remaining notes are on the crystal's structure and ground state.", "r²SCAN can choose the wrong magnetic order, or give one to a crystal that really has none."], "caution": "The crystal's structure or ground state is in some doubt; see the notes after the results.", "values": {"is_altermagnet": false, "largest_spin_moment_within_a_sphere_μB": 0.45}, "structure": {"cell": {"a": 5.144, "b": 5.374, "c": 6.623, "alpha": 77.95, "beta": 69.29, "gamma": 68.61}, "sites": [["Ag", "1a", 0, 0, 0], ["Ca", "1g", 0, 0.5, 0.5], ["S", "2i", 0.4022, 0.871, 0.3057], ["O", "2i", 0.2674, 0.2357, 0.7689], ["O", "2i", 0.2905, 0.7503, 0.1799], ["O", "2i", 0.2971, 0.7714, 0.5326], ["O", "2i", 0.3071, 0.162, 0.2645]], "relaxed_in": "r²SCAN", "starting_structure": "a calculated one from the Alexandria database"}, "ground_state": {"method": "r²SCAN", "program": "dft", "energy_above_hull_meV_per_atom": 36, "magnetic_order": "antiferromagnetic", "kind_of_order_is_decided_in_this_method": false}, "notes_on_the_results": {"notes": ["In the calculated order, spins are opposed in all of the Ag–Ag pairs at 5.14 Å and in all at 5.37 Å. The real crystal's pattern can be another.", "It isn't an altermagnet, since a translation takes one spin's atoms to the other's, which makes the two spins' bands the same at every k-point. None of the orders that were searched is one.", "The remaining notes are on the crystal's structure and ground state.", "The crystal's relaxation began in space group P-3m1 with 12 atoms in the primitive cell, and didn't keep that symmetry.", "The magnetic order is undecided, since the states that were compared may fill their orbitals differently.", "Against the structure on which the magnetic orders were first compared, the lowest one's relaxation strains the crystal by up to 6.4% and shifts atoms by up to 0.27 Å.", "Without a U, the gap in r²SCAN of a compound with moments on an open d shell can be several times too narrow."]}}